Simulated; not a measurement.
{"formula": "YRu2", "space_group": "P6_3/mmc", "property": "electron–phonon coupling and superconductivity", "method": {"name": "An attempt at harmonic phonons and their coupling to the electrons by linear response in r²SCAN, without spin–orbit coupling, and then at the isotropic Eliashberg equations, with an assumed μ* of 0.13, the conventional value (arXiv:cond-mat/9604124), which we take at the phonons' root mean square energy", "program": "dft", "known_error": "In our tests, several metals that have been made had an imaginary phonon in PBEsol, and of the 48 that didn't, three had one in r²SCAN."}, "notes": ["The DFT code relaxed the crystal again in r²SCAN, where its volume is the same. Linear response gave its harmonic phonons and their coupling to the electrons, on a mesh that stands for a supercell 16 Å wide. The electrons' smearing of 0.4 eV, with which the phonons were calculated, can hide a weak charge-density wave. For the sums over the Fermi surface, the phonons and their coupling were interpolated onto a much denser mesh."], "caution": "The crystal's structure or ground state is in some doubt; see the notes after the results.", "values": {"electron_phonon_coupling_lambda": null, "superconducting_temperature_K": null}, "structure": {"cell": {"a": 5.223, "c": 8.951}, "sites": [["Y", "4f", "1/3", "2/3", 0.0677], ["Ru", "2a", 0, 0, 0], ["Ru", "6h", 0.8296, 0.6592, 0.25]], "relaxed_in": "r²SCAN", "starting_structure": "a calculated one from the Materials Project"}, "ground_state": {"method": "r²SCAN", "program": "dft", "energy_above_hull_meV_per_atom": 0, "magnetic_order": "ferromagnetic", "kind_of_order_is_decided_in_this_method": false}, "notes_on_the_results": {"notes": ["No value is given. The ground state has moments, which a run in PBEsol didn't keep, and this calculation is of the crystal without them.", "Its phonons are real at the calculated wavevectors but come out imaginary between them, as they do in a crystal that is nearly unstable, or on a mesh that is too coarse. There were 2 runs, in which the phonons' mesh, the k-points and the Fermi surface's mesh stood for supercells of the following widths. At 16, 31 and 94 Å, a calculated phonon was imaginary, at 1.4i meV, and λ was 1.05. At 16, 47 and 94 Å, some phonons came out imaginary between the calculated wavevectors, and λ was 1.07. No larger mesh was tried, by our limits on a calculation's memory and time. The run's numbers follow all the same. They may be far off.", "Coupling: λ = 1.07, with 1.04 states per eV per atom at r²SCAN's Fermi level. The phonons that couple have a logarithmic mean of 11.6 meV and a root mean square of 14.3 meV, so λ⟨ω²⟩ = 217 meV². That product goes inversely as the mass of the atoms that move, so it weighs light atoms most, and compares the strength of scattering only between crystals of like masses. The highest phonon is 31.1 meV.", "Phonons under 12.7 meV give half of λ. By wavevector, the 39% of the zone that couples most strongly gives half. The three lowest of the 36 branches give 21%. By the atoms that move, Y gives 0.28 and Ru gives 0.78.", "Transition: the isotropic Eliashberg equations give 9.0 K with an assumed repulsion of μ* = 0.13 at the phonons' root mean square energy, 10.7 K with 0.10 and 7.4 K with 0.16. McMillan's formula gives 8.9 K, and Allen and Dynes's 9.5 K.", "The anisotropic equations, which let the gap vary over the Fermi surface as it can in a clean crystal, and follow the density of states away from the Fermi level, give 10.1 K. At a quarter of that temperature, the middle 90% of the states at the Fermi level have gaps of 0.99 to 2.06 meV, a spread of 67% of their mean.", "The coupling makes the electrons 1 + λ = 2.07 times as heavy, and with that their heat capacity over the temperature is γ = 15.24 mJ/(mol K²) per formula unit. The bands alone give a plasma energy of E = 4.0 eV and a Fermi speed of v = 0.32 × 10⁶ m/s, in the mean over directions. Without defects, the London penetration depth is then ħc√(1 + λ)/E = 71 nm. Mitrović's fit gives a superconducting gap of Δ = 1.52 meV for the isotropic transition, and so a coherence length of ħv/(πΔ(1 + λ)) = 21.6 nm.", "With an eighth of the points on the mesh for the Fermi surface, λ comes out 3% higher, and the transition 0.1 K lower. The full mesh's density of states is within 3% of the converged one. These numbers are from the run at 16, 47 and 94 Å. At q = (0.5, 0, 0) and q = (0.5, 0, 0.5) in the reciprocal axes of the cell that is given, where a distortion would double the primitive cell, the phonons are merely interpolated, so an instability there could be missed. The usual correction of the interpolated phonons, from a finer mesh of k-points, couldn't be had, so they are interpolated plainly, which can put λ a fifth or more off.", "The remaining notes are on the crystal's structure and ground state.", "Learned potentials relaxed some other structures of this formula and put them higher, and DFT didn't calculate them, so one may still be lower.", "The magnetic order is undecided, since the lowest states are too close to rank with confidence. DFT often gives a metal weak moments that the real one lacks, so this one's may not be real."]}, "run_times": {"this_property": ["r²SCAN single point, 2 runs (12 atoms): 8 s (75 k-points) and 18 s (600 k-points) on 4 vCPUs (AMD EPYC).", "r²SCAN relaxation (12 atoms, 245 k-points, 4 steps): 8 s on 16 vCPUs (AMD EPYC).", "r²SCAN DFPT electron–phonon coupling with its ground state, Boltzmann resistivity and Eliashberg equations, 2 runs (12 atoms, 18-point q-mesh, 3,888-point fine k- and q-mesh): 8.8 min (486 k-points) and 9.7 min (144 k-points) on 60 vCPUs (AMD EPYC).", "Together these used 18 vCPU-hours."]}}